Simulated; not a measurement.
{"formula": "AgPSe", "space_group": "Pnma", "property": "core-level shift in X-ray photoemission", "of": {"line": "P 2p", "reference": "CoP, in space group 62"}, "method": {"name": "r²SCAN without spin–orbit coupling, with a core electron lifted to the Fermi level on one atom in a supercell of 48 atoms, and the valence electrons relaxed (ΔSCF). Our own script subtracts the reference crystal's result", "program": "VASP 6.6.1", "known_error": "In our tests on 43 lines of metals it missed the measured shifts by 0.3 eV on average, and Pd's and Pt's in intermetallics were about 0.6 too high."}, "notes": ["A positive shift is a higher binding energy than the reference's. The initial-state part is from the level's depth in the ground state, and the screening part is positive where the hole is screened less well than in the reference. Satellites, vibrations and surfaces are left out.", "The level's depth is from the crystal's own cell, and the screening part from two runs of the supercell with the same settings, with the hole and without. There the hole's atom is a species of its own, and the others may have softer PAW files.", "The reference was calculated at its measured structure.", "The remaining notes are on the crystal's structure and ground state.", "r²SCAN puts Cu's and Ag's filled d levels too high, so such a compound's gap is typically 0.6 to 1.1 eV too narrow, and can close."], "structure": {"cell": {"a": 12.416, "b": 3.653, "c": 6.034}, "sites": [["Ag", "4c", 0.1395, 0.25, 0.0974], ["P", "4c", 0.003, 0.25, 0.38], ["Se", "4c", 0.3391, 0.25, 0.274]], "relaxed_in": "r²SCAN", "starting_structure": "a calculated one from the Alexandria database"}, "values": {"binding_energy_from_the_fermi_level_eV": 129.85, "binding_energy_shift_eV": 0.35, "initial_state_part_eV": 0.31, "screening_part_eV": 0.04, "counted_from": "the Fermi level", "reference_counted_from": "the Fermi level"}, "ground_state": {"method": "r²SCAN", "program": "our DFT code", "energy_above_hull_meV_per_atom": 62, "magnetic_order": "none"}, "repeats": [{"of": "a core-hole calculation", "report": ["Binding energies of P 2p3/2 by our DFT code in r²SCAN, with a hole in the same supercell and on the same scale: P 129.87 eV. Their zero is corrected by VASP's finer mesh of k-points, so this doesn't check where that lies. Less VASP's initial-state estimate, they leave a mean screening shift of +0.05 eV. Whether the crystal is treated as a metal is taken from VASP.", "The second screening shift is our DFT code's whole shift less VASP's initial-state estimate, so it includes any difference between the codes' ground-state levels."], "run_times": {"this_calculation": ["Our DFT code, r²SCAN ΔSCF core-level binding energy from a ground state and a core-hole run, 2 runs: 3.0 min (48 atoms, 32 k-points) and 3.9 min (64 atoms, 3×3×3 k-mesh) on 16 vCPUs (AMD EPYC)."]}}], "run_times": {"this_property": ["Its runs, timed or not, include those on its reference."]}}